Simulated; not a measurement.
{"formula": "CoRh5", "space_group": "P4/mmm", "property": "magnetic ground state among collinear orders", "method": {"name": "r²SCAN", "program": "dft", "known_error": "On metals of V to Ni other than oxides and halides in our tests, it told rightly whether a magnet has a net moment or is an antiferromagnet in 82 of 96, made strong magnets' net moments 14% too large on average, and gave moments to 13 of 22 that have no magnetic order. Its competing phases and elements may have used any of our builds. Put on one zero, their energies agreed within 0.13 meV per atom in nine of ten, but about one magnetic run in fifty ended in another state."}, "notes": ["The moments are spins alone, and a site's is that within a sphere whose radius is about 0.4 of its atom's shortest bond.", "A label such as Rh3 counts that element's sites, in the structure's order.", "r²SCAN puts the magnetic metals Cr, Fe and Co too low in energy beside many of their compounds, so one that has been made can seem unstable, most of all where that element is among its competing phases.", "Plain r²SCAN's moments in the antiferromagnetic metals that we tested were about right where the measured ones are large, but 1 to 2 μB too high where those are about 2 μB or less. Plain r²SCAN also gives moments, small or large, to many metals that have no magnetic order."], "caution": "Some of these results are doubtful; see the notes after them.", "values": {"magnetic_order": "antiferromagnetic", "kind_of_order_is_decided_in_this_method": true, "net_moment_μB_per_formula_unit": 0.0, "site_moments_μB": {"Co": [2.21, -2.21], "Rh3": [0.54, -0.54]}, "list_of_orders": [{"order": "the ground state's order (spins opposed in none of the Co–Co pairs at 2.68 Å and all at 11.16 Å)", "energy_meV_per_magnetic_atom": -7.1}, {"order": "spins opposed in none of the Co–Co pairs at 2.68 Å and half at 11.16 Å", "energy_meV_per_magnetic_atom": -3.2}, {"order": "parallel spins", "energy_meV_per_magnetic_atom": 0}, {"order": "spins opposed in 1/4 of the Co–Co pairs at 2.68 Å and all at 11.16 Å", "energy_meV_per_magnetic_atom": 66}, {"order": "spins opposed in all of the Co–Co pairs at 2.68 Å and all at 11.16 Å", "energy_meV_per_magnetic_atom": 142}]}, "structure": {"cell": {"a": 2.683, "c": 11.129}, "sites": [["Co", "1a", 0, 0, 0], ["Rh", "1d", 0.5, 0.5, 0.5], ["Rh", "2g", 0, 0, 0.3299], ["Rh", "2h", 0.5, 0.5, 0.1567]], "relaxed_in": "r²SCAN", "starting_structure": "a calculated one from the Alexandria database"}, "ground_state": {"method": "r²SCAN", "program": "dft", "energy_above_hull_meV_per_atom": 28}, "notes_on_the_results": {"notes": ["By their coarse meshes of k-points, the list's energies can be several meV off.", "Spins are parallel out to 11.06 Å, and opposed in all of the Co–Co pairs at 11.13 Å and in none at 11.38 Å. The spins form alternating (001) layers, 11.1 Å apart.", "This is the lowest state found from 12 collinear starts. The list's distances and energies, per Co, are from rougher runs with fewer k-points, on the structure relaxed from parallel spins. With the two compared states relaxed and with the full k-points, this state lies 9.6 meV per Co below parallel spins. The list leaves out further states, from +84 up."]}}